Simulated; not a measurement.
{"series": "Responses to fields and strains: AlN with 4 Mg on cation sites and 4 X on cation sites, in a cell of 48 formula units, as a film at -1% strain", "what_changes": "the element X", "about": "These values are gathered from the members' own records, and the series may have further members that aren't given here. A pair of members is compared in the methods that have both. The methods disagree on it if two put it in opposite orders, each by more than any stated margin, and it's otherwise too close to tell if one is within that margin. Signs are counted likewise. A percentage is null where the mean size is within the margin. Agreement between methods doesn't show that they're right.", "quantities": [{"quantity": "the wurtzite phase's static permittivity along c", "methods_and_checks": ["DFT, for one domain at 0 K, from structures that the learned potential PET-MAD proposed. Each functional has its own relaxations. Against measurements, the static permittivity of stress-free cells in r²SCAN+rVV10 had errors of −35 to +15% (9 values) in AlN and its alloys."], "members": [{"member": "Ti", "r²SCAN+rVV10": 10.59, "r²SCAN": 10.62, "PBEsol": 11.39, "LDA": 11.13}, {"member": "Zr", "r²SCAN+rVV10": 10.82, "r²SCAN": 10.86, "PBEsol": 11.61, "LDA": 11.33}, {"member": "Hf", "r²SCAN+rVV10": 10.46, "r²SCAN": 10.5, "PBEsol": 11.22, "LDA": 10.94}, {"member": "Si", "r²SCAN+rVV10": 9.14, "r²SCAN": 9.17, "PBEsol": 9.79, "LDA": 9.53}], "agreement": {"margin": 0.05, "all methods": {"on_each_member's_sign": {"agree": 4, "disagree": 0}, "on_each_pair's_order": {"agree": 6, "disagree": 0}}, "r²SCAN against r²SCAN+rVV10": {"on_each_member's_sign": {"agree": 4, "disagree": 0}, "on_each_pair's_order": {"agree": 6, "disagree": 0}, "mean_difference": 0.035, "mean_absolute_difference_as_percent_of_the_mean_size": 0.3, "mean_absolute_difference_in_changes_between_members_as_percent_of_their_mean_size": 0.8}, "PBEsol against r²SCAN+rVV10": {"on_each_member's_sign": {"agree": 4, "disagree": 0}, "on_each_pair's_order": {"agree": 6, "disagree": 0}, "mean_difference": 0.75, "mean_absolute_difference_as_percent_of_the_mean_size": 7.3, "mean_absolute_difference_in_changes_between_members_as_percent_of_their_mean_size": 9.3}, "LDA against r²SCAN+rVV10": {"on_each_member's_sign": {"agree": 4, "disagree": 0}, "on_each_pair's_order": {"agree": 6, "disagree": 0}, "mean_difference": 0.48, "mean_absolute_difference_as_percent_of_the_mean_size": 4.7, "mean_absolute_difference_in_changes_between_members_as_percent_of_their_mean_size": 9.3}}}, {"quantity": "the wurtzite phase's e33, in C/m²", "methods_and_checks": ["DFT, for one domain at 0 K, from structures that the learned potential PET-MAD proposed. Each functional has its own relaxations. Against measurements, the constants e of stress-free cells in r²SCAN+rVV10 had errors of −13 to +24% (14 values) in AlN and its alloys."], "members": [{"member": "Ti", "r²SCAN+rVV10": 1.6, "r²SCAN": 1.54, "PBEsol": 1.68, "LDA": 1.77}, {"member": "Zr", "r²SCAN+rVV10": 1.69, "r²SCAN": 1.64, "PBEsol": 1.77, "LDA": 1.85}, {"member": "Hf", "r²SCAN+rVV10": 1.68, "r²SCAN": 1.63, "PBEsol": 1.76, "LDA": 1.83}, {"member": "Si", "r²SCAN+rVV10": 1.31, "r²SCAN": 1.26, "PBEsol": 1.38, "LDA": 1.44}], "agreement": {"margin": 0.015, "all methods": {"on_each_member's_sign": {"agree": 4, "disagree": 0}, "on_each_pair's_order": {"agree": 5, "disagree": 0, "too_close_to_tell": 1}}, "r²SCAN against r²SCAN+rVV10": {"on_each_member's_sign": {"agree": 4, "disagree": 0}, "on_each_pair's_order": {"agree": 5, "disagree": 0, "too_close_to_tell": 1}, "mean_difference": -0.0525, "mean_absolute_difference_as_percent_of_the_mean_size": 3.3, "mean_absolute_difference_in_changes_between_members_as_percent_of_their_mean_size": 2.5}, "PBEsol against r²SCAN+rVV10": {"on_each_member's_sign": {"agree": 4, "disagree": 0}, "on_each_pair's_order": {"agree": 5, "disagree": 0, "too_close_to_tell": 1}, "mean_difference": 0.0775, "mean_absolute_difference_as_percent_of_the_mean_size": 4.9, "mean_absolute_difference_in_changes_between_members_as_percent_of_their_mean_size": 2.5}, "LDA against r²SCAN+rVV10": {"on_each_member's_sign": {"agree": 4, "disagree": 0}, "on_each_pair's_order": {"agree": 5, "disagree": 0, "too_close_to_tell": 1}, "mean_difference": 0.153, "mean_absolute_difference_as_percent_of_the_mean_size": 9.7, "mean_absolute_difference_in_changes_between_members_as_percent_of_their_mean_size": 10.7}}}, {"quantity": "the wurtzite phase's d33 with its plane clamped, in pm/V", "methods_and_checks": ["DFT, for one domain at 0 K, from structures that the learned potential PET-MAD proposed. Each functional has its own relaxations. Against measurements, the constants d of stress-free cells in r²SCAN+rVV10 had errors of −22 to +28% (9 values) in AlN and its alloys."], "members": [{"member": "Ti", "r²SCAN+rVV10": 4.69, "r²SCAN": 4.54, "PBEsol": 5.38, "LDA": 5.42}, {"member": "Zr", "r²SCAN+rVV10": 5.11, "r²SCAN": 4.95, "PBEsol": 5.83, "LDA": 5.85}, {"member": "Hf", "r²SCAN+rVV10": 5.06, "r²SCAN": 4.91, "PBEsol": 5.75, "LDA": 5.74}, {"member": "Si", "r²SCAN+rVV10": 3.34, "r²SCAN": 3.23, "PBEsol": 3.81, "LDA": 3.81}], "agreement": {"margin": 0.05, "all methods": {"on_each_member's_sign": {"agree": 4, "disagree": 0}, "on_each_pair's_order": {"agree": 5, "disagree": 0, "too_close_to_tell": 1}}, "r²SCAN against r²SCAN+rVV10": {"on_each_member's_sign": {"agree": 4, "disagree": 0}, "on_each_pair's_order": {"agree": 5, "disagree": 0, "too_close_to_tell": 1}, "mean_difference": -0.142, "mean_absolute_difference_as_percent_of_the_mean_size": 3.1, "mean_absolute_difference_in_changes_between_members_as_percent_of_their_mean_size": 2.6}, "PBEsol against r²SCAN+rVV10": {"on_each_member's_sign": {"agree": 4, "disagree": 0}, "on_each_pair's_order": {"agree": 5, "disagree": 0, "too_close_to_tell": 1}, "mean_difference": 0.642, "mean_absolute_difference_as_percent_of_the_mean_size": 14.1, "mean_absolute_difference_in_changes_between_members_as_percent_of_their_mean_size": 13.2}, "LDA against r²SCAN+rVV10": {"on_each_member's_sign": {"agree": 4, "disagree": 0}, "on_each_pair's_order": {"agree": 5, "disagree": 0, "too_close_to_tell": 1}, "mean_difference": 0.655, "mean_absolute_difference_as_percent_of_the_mean_size": 14.4, "mean_absolute_difference_in_changes_between_members_as_percent_of_their_mean_size": 15.1}}}, {"quantity": "the wurtzite phase's thickness coupling kt², in %", "methods_and_checks": ["DFT, for one domain at 0 K, from structures that the learned potential PET-MAD proposed. Each functional has its own relaxations. Against measurements, the coupling of stress-free cells in r²SCAN+rVV10 had errors of −4 to +94% (7 values) in AlN and its alloys."], "members": [{"member": "Ti", "r²SCAN+rVV10": 7.4, "r²SCAN": 6.9, "PBEsol": 8.2, "LDA": 8.9}, {"member": "Zr", "r²SCAN+rVV10": 8.3, "r²SCAN": 7.8, "PBEsol": 9.1, "LDA": 9.7}, {"member": "Hf", "r²SCAN+rVV10": 8.4, "r²SCAN": 7.9, "PBEsol": 9.2, "LDA": 9.8}, {"member": "Si", "r²SCAN+rVV10": 5.1, "r²SCAN": 4.8, "PBEsol": 5.7, "LDA": 6.1}], "agreement": {"margin": 0.15, "all methods": {"on_each_member's_sign": {"agree": 4, "disagree": 0}, "on_each_pair's_order": {"agree": 5, "disagree": 0, "too_close_to_tell": 1}}, "r²SCAN against r²SCAN+rVV10": {"on_each_member's_sign": {"agree": 4, "disagree": 0}, "on_each_pair's_order": {"agree": 5, "disagree": 0, "too_close_to_tell": 1}, "mean_difference": -0.45, "mean_absolute_difference_as_percent_of_the_mean_size": 6.2, "mean_absolute_difference_in_changes_between_members_as_percent_of_their_mean_size": 5.6}, "PBEsol against r²SCAN+rVV10": {"on_each_member's_sign": {"agree": 4, "disagree": 0}, "on_each_pair's_order": {"agree": 5, "disagree": 0, "too_close_to_tell": 1}, "mean_difference": 0.75, "mean_absolute_difference_as_percent_of_the_mean_size": 10.3, "mean_absolute_difference_in_changes_between_members_as_percent_of_their_mean_size": 5.6}, "LDA against r²SCAN+rVV10": {"on_each_member's_sign": {"agree": 4, "disagree": 0}, "on_each_pair's_order": {"agree": 5, "disagree": 0, "too_close_to_tell": 1}, "mean_difference": 1.32, "mean_absolute_difference_as_percent_of_the_mean_size": 18.2, "mean_absolute_difference_in_changes_between_members_as_percent_of_their_mean_size": 13.9}}}, {"quantity": "the wurtzite phase's C33, in GPa", "methods_and_checks": ["DFT, for one domain at 0 K, from structures that the learned potential PET-MAD proposed. Each functional has its own relaxations. Against measurements, the stiffness of stress-free cells in r²SCAN+rVV10 had errors of −16 to +14% (19 values) in AlN and its alloys."], "members": [{"member": "Ti", "r²SCAN+rVV10": 341.0, "r²SCAN": 341.0, "PBEsol": 313.0, "LDA": 326.0}, {"member": "Zr", "r²SCAN+rVV10": 331.0, "r²SCAN": 331.0, "PBEsol": 304.0, "LDA": 317.0}, {"member": "Hf", "r²SCAN+rVV10": 332.0, "r²SCAN": 332.0, "PBEsol": 306.0, "LDA": 319.0}, {"member": "Si", "r²SCAN+rVV10": 391.0, "r²SCAN": 390.0, "PBEsol": 361.0, "LDA": 379.0}], "agreement": {"margin": 1.5, "all methods": {"on_each_member's_sign": {"agree": 4, "disagree": 0}, "on_each_pair's_order": {"agree": 5, "disagree": 0, "too_close_to_tell": 1}}, "r²SCAN against r²SCAN+rVV10": {"on_each_member's_sign": {"agree": 4, "disagree": 0}, "on_each_pair's_order": {"agree": 5, "disagree": 0, "too_close_to_tell": 1}, "mean_difference": -0.25, "mean_absolute_difference_as_percent_of_the_mean_size": 0.1, "mean_absolute_difference_in_changes_between_members_as_percent_of_their_mean_size": 1.6}, "PBEsol against r²SCAN+rVV10": {"on_each_member's_sign": {"agree": 4, "disagree": 0}, "on_each_pair's_order": {"agree": 5, "disagree": 0, "too_close_to_tell": 1}, "mean_difference": -27.8, "mean_absolute_difference_as_percent_of_the_mean_size": 8.0, "mean_absolute_difference_in_changes_between_members_as_percent_of_their_mean_size": 6.9}, "LDA against r²SCAN+rVV10": {"on_each_member's_sign": {"agree": 4, "disagree": 0}, "on_each_pair's_order": {"agree": 5, "disagree": 0, "too_close_to_tell": 1}, "mean_difference": -13.5, "mean_absolute_difference_as_percent_of_the_mean_size": 3.9, "mean_absolute_difference_in_changes_between_members_as_percent_of_their_mean_size": 5.3}}}]}